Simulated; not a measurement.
{"series": "Ions by the loss of X from Hf(PH3)X4, in the gas", "what_changes": "the ligand X", "about": "These values are gathered from the members' own records, and the series may have further members that aren't given here. A pair of members is compared in the methods that have both. The methods disagree on it if two put it in opposite orders, each by more than any stated margin, and it's otherwise too close to tell if one is within that margin. Signs are counted likewise. A percentage is null where the mean size is within the margin. Agreement between methods doesn't show that they're right.", "quantities": [{"quantity": "the threshold at 0 K of dissociative attachment, with the electron on what is lost, in eV"}, {"quantity": "the threshold at 0 K of dissociative ionisation, in eV", "methods_and_checks": ["A threshold is the least energy that an electron has to bring for the parts at rest, with no barrier or resonance calculated, and a negative one means that the step gives out energy. Single points in PySCF, in a triple-zeta basis with diffuse functions (quadruple zeta for CCSD(T)), on ωB97X-D3(BJ) structures, with a shared spin–orbit shift and, unless the value is vertical, zero-point energy. A member may never have been made. Each ion has the lowest form that any start reached. Other isomers weren't searched for, and may lie lower. The check that follows covers only the members that are marked as within it. On 16 measured thresholds of dissociative ionisation (of halomethanes, three hydrides and three carbonyls), ωB97M-V is off by a mean of 0.25 eV (2.1%), which passes the limit of 3% that was set beforehand, as do its trends."], "members": [{"member": "e⁻ + HfF4(PH3) → HfF3(PH3)⁺ + F + 2 e⁻ (X = F)", "ωB97M-V": 13.04, "PBE0-D3(BJ)": 12.85, "r²SCAN-D4": 13.03, "B2GP-PLYP-D3(BJ)": 13.0, "CCSD(T)": 13.07}, {"member": "e⁻ + HfCl4(PH3) → HfCl3(PH3)⁺ + Cl + 2 e⁻ (X = Cl)", "ωB97M-V": 11.22, "PBE0-D3(BJ)": 11.14, "r²SCAN-D4": 11.21, "B2GP-PLYP-D3(BJ)": 11.18, "CCSD(T)": 11.19}, {"member": "e⁻ + Hf(OMe)4(PH3) → Hf(OMe)3(PH3)⁺ + OCH3 + 2 e⁻ (X = OMe, methoxo)", "ωB97M-V": 9.49, "PBE0-D3(BJ)": 9.27, "r²SCAN-D4": 9.29, "B2GP-PLYP-D3(BJ)": 9.45}], "agreement": {"margin": 0.05, "all methods": {"on_each_member's_sign": {"agree": 3, "disagree": 0}, "on_each_pair's_order": {"agree": 3, "disagree": 0}}, "PBE0-D3(BJ) against ωB97M-V": {"on_each_member's_sign": {"agree": 3, "disagree": 0}, "on_each_pair's_order": {"agree": 3, "disagree": 0}, "mean_difference": -0.163, "mean_absolute_difference_as_percent_of_the_mean_size": 1.5, "mean_absolute_difference_in_changes_between_members_as_percent_of_their_mean_size": 3.9}, "r²SCAN-D4 against ωB97M-V": {"on_each_member's_sign": {"agree": 3, "disagree": 0}, "on_each_pair's_order": {"agree": 3, "disagree": 0}, "mean_difference": -0.0733, "mean_absolute_difference_as_percent_of_the_mean_size": 0.7, "mean_absolute_difference_in_changes_between_members_as_percent_of_their_mean_size": 5.4}, "B2GP-PLYP-D3(BJ) against ωB97M-V": {"on_each_member's_sign": {"agree": 3, "disagree": 0}, "on_each_pair's_order": {"agree": 3, "disagree": 0}, "mean_difference": -0.04, "mean_absolute_difference_as_percent_of_the_mean_size": 0.4, "mean_absolute_difference_in_changes_between_members_as_percent_of_their_mean_size": 0.0}, "CCSD(T) against ωB97M-V": {"on_each_member's_sign": {"agree": 2, "disagree": 0}, "on_each_pair's_order": {"agree": 1, "disagree": 0}, "mean_difference": 0.0, "mean_absolute_difference_as_percent_of_the_mean_size": 0.2, "mean_absolute_difference_in_changes_between_members_as_percent_of_their_mean_size": 3.3}}}, {"quantity": "the threshold at 0 K of dissociative attachment, with the electron on what remains, in eV"}]}